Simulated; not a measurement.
{"formula": "RbCrF6", "space_group": "R-3", "property": "Bader charges", "method": {"name": "r²SCAN+U (U = 1 eV on Cr), with Bader's analysis of the density", "program": "our DFT code", "known_error": "In our tests on over 100 crystals, our DFT code's and VASP's mean charges of an element differed by 0.01 e in the median, and by about 0.3 e at most, in perchlorates, where our DFT code's match a calculation with all the electrons."}, "notes": ["A Bader charge is not an oxidation state: in a salt it's usually smaller, and in an alloy it also counts how the atoms share the space.", "Our own script averages the atoms' charges, and gives any maximum of the density on a bond between two like atoms of a non-metal or metalloid to those atoms.", "The remaining notes are on the crystal's structure and ground state.", "In our tests on five chlorides and bromides, the gap in r²SCAN with a U was up to 1.5 eV too narrow. We have tested no fluoride, whose gap may be several eV too narrow.", "r²SCAN+U can choose the wrong magnetic order, or give one to a crystal that really has none."], "caution": "The crystal's structure or ground state is in some doubt; see the notes after the results.", "values": {"mean_charges_e": {"Rb": 0.95, "Cr": 2.49, "F": -0.57}, "mean_basin_volumes_Å3": {"Rb": 25.0, "Cr": 5.7, "F": 14.8}}, "structure": {"cell": {"a": 7.46, "c": 7.44}, "sites": [["Rb", "3a", 0, 0, 0], ["Cr", "3b", 0, 0, 0.5], ["F", "18f", 0.0591, 0.2165, 0.6371]], "relaxed_in": "r²SCAN+U (U = 1 eV on Cr)", "starting_structure": "a calculated one from the Materials Project"}, "ground_state": {"method": "r²SCAN+U", "program": "our DFT code", "energy_above_hull_meV_per_atom": 0, "magnetic_order": "ferromagnetic", "kind_of_order_is_decided_in_this_method": false}, "notes_on_the_results": {"notes": ["The remaining notes are on the crystal's structure and ground state.", "The magnetic order is undecided, since the lowest states are too close to rank with confidence."]}, "run_times": {"this_property": ["Our DFT code, r²SCAN+U single point with Bader charges (8 atoms, 432 k-points, spin-polarised): 39 s on 4 vCPUs (AMD EPYC)."]}}